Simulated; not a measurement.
{"formula": "Ca5TeSe4", "space_group": "I4/m", "property": "effective masses", "method": {"name": "r²SCAN+rVV10 without spin–orbit coupling or phonons, as the bare bands' conductivity masses, averaged over each edge's carriers at 300 K", "program": "The DFT code and BoltzTraP2 26.3.1", "known_error": "In our tests against HSE06 with spin–orbit coupling, r²SCAN's mean masses were 8% off for the electrons of 12 semiconductors and 13% off for the holes of nine, which were mostly too light."}, "notes": ["A carrier's mass is the harmonic mean over directions.", "The distance to the next band is the least at one k-point, among the states within 0.1 eV of the edge.", "Spin–orbit coupling on its heavy atoms can change the masses markedly.", "Spin–orbit coupling splits a degenerate valence top, and can make the holes' density-of-states mass lighter.", "Coordinates of k are in the reciprocal axes of the conventional cell.", "The remaining notes are on the crystal's structure and ground state.", "The gap in r²SCAN+rVV10 is typically 20 to 30% too narrow, by our tests.", "With spin–orbit coupling a gap in r²SCAN+rVV10 is usually too narrow, so it needn't be nearer the real one than the gap without."], "structure": {"cell": {"a": 9.48, "c": 6.014}, "sites": [["Ca", "2a", 0, 0, 0], ["Ca", "8h", 0.1897, 0.3952, 0], ["Te", "2b", 0, 0, 0.5], ["Se", "8h", 0.1026, 0.6991, 0]], "relaxed_in": "r²SCAN+rVV10", "starting_structure": "a calculated one from the Alexandria database"}, "values": {"electron_mass_mₑ": 0.4, "electron_masses_by_direction_mₑ": {"in the ab plane": 0.42, "along c": 0.36}, "electron_density_of_states_mass_mₑ": 0.92, "effective_density_of_conduction_states_at_300_K_per_cm3": 2.2e+19, "conduction_bottom_at": "zone-boundary point k = (0.5, 0.5, 0)", "distance_to_the_next_conduction_band_eV": 0.54, "hole_mass_mₑ": 0.73, "hole_masses_by_direction_mₑ": {"in the ab plane": 0.69, "along c": 0.83}, "hole_density_of_states_mass_mₑ": 1.2, "effective_density_of_valence_states_at_300_K_per_cm3": 3.4e+19, "valence_top_at": "Γ", "distance_to_the_next_valence_band_eV": 0.0}, "ground_state": {"method": "r²SCAN+rVV10", "program": "dft", "energy_above_hull_meV_per_atom": 20, "magnetic_order": "none"}, "notes_on_the_results": {"notes": ["Two bands meet at the valence top."]}, "run_times": {"this_property": ["r²SCAN+rVV10 single point with band energies (10 atoms, 32 k-points, bands at 31 k-points): 19 s on 4 vCPUs (AMD EPYC).", "r²SCAN+rVV10 single point with band energies, 5 runs (10 atoms, 32 k-points): from 15 s (bands at 161 k-points) to 18 s (bands at 320 k-points) on 16 vCPUs (AMD EPYC), summing to 78 s.", "BoltzTraP2, band interpolation and Boltzmann transport (10 atoms, 4 bands, 663 irreducible k-points): 13 s on 4 vCPUs (Intel Xeon).", "Together these used 23 vCPU-minutes."]}}